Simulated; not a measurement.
{"formula": "Sc3SnO", "space_group": "P4/mbm", "property": "plasma frequency and Fermi velocity", "method": {"name": "r²SCAN", "program": "The DFT code and BoltzTraP2 26.3.1", "known_error": "In our tests on 28 metals, its plasma frequencies missed the measured ones by 13% in the median and were mostly too high, most of all in the magnets Fe and FeSn, at 1.7 and 2.6 times the measured."}, "notes": ["BoltzTraP2 interpolated the bands from 294 irreducible k-points. The sums over the Fermi surface are at 300 K, without spin–orbit coupling. The plasma frequency is Drude's, unscreened. All electrons are taken to have one mean free path λ, which isn't calculated. Correlations that make electrons heavier are left out."], "values": {"plasma_frequency_eV": 2.36, "rms_fermi_velocity_1e5_m_per_s": 2.51, "resistivity_times_mean_free_path_1e-16_ohm_m2": 23.5, "lowest_plasma_frequency_eV": 2.17, "highest_plasma_frequency_eV": 2.71, "resistivity_times_mean_free_path_along_best_axis_1e-16_ohm_m2": 16.8, "resistivity_times_mean_free_path_along_worst_axis_1e-16_ohm_m2": 29.3}, "structure": {"cell": {"a": 6.143, "c": 4.681}, "sites": [["Sc", "2a", 0, 0, 0], ["Sc", "4h", 0.2037, 0.7037, 0.5], ["Sn", "2d", 0, 0.5, 0], ["O", "2b", 0, 0, 0.5]], "relaxed_in": "r²SCAN", "starting_structure": "a calculated one from the Alexandria database"}, "ground_state": {"method": "r²SCAN", "program": "dft", "energy_above_hull_meV_per_atom": 61, "magnetic_order": "none"}, "notes_on_the_results": {"notes": ["The plasma frequency is 2.17 eV in the ab plane and 2.71 along c, with a root mean square of 2.36.", "The resistivity times λ is 29.3 × 10⁻¹⁶ Ω m² in the ab plane and 16.8 along c, with a harmonic mean of 23.5."]}, "run_times": {"this_property": ["r²SCAN single point with band energies (10 atoms, 250 k-points, bands at 58 k-points): 10 s on 4 vCPUs (AMD EPYC).", "r²SCAN single point with band energies, 4 runs (10 atoms, 250 k-points): from 8 s (bands at 120 k-points) to 12 s (bands at 320 k-points) on 16 vCPUs (AMD EPYC), summing to 40 s.", "BoltzTraP2, band interpolation and Boltzmann transport, 3 runs (10 atoms, 7 bands): from 3 s (58 irreducible k-points) to 3 s (294 irreducible k-points) on 4 vCPUs (AMD EPYC), summing to 9 s.", "Together these used 12 vCPU-minutes."]}}